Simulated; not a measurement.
{"formula": "CsKCd2F6", "space_group": "P4/mmm", "property": "spin–orbit splittings at the band edges", "method": {"name": "r²SCAN with spin–orbit coupling", "program": "dft", "known_error": "In our tests on 11 semiconductors with no atom heavier than tellurium, r²SCAN's split-off energies were typically 5% under the measured ones (in Carrier and Wei, arXiv:cond-mat/0403409), while its gaps are usually too narrow, and its spin splittings have had only one test against measurement (Sakano et al., arXiv:1205.3005)."}, "notes": ["The bands, and so the gap, were made self-consistent with spin–orbit coupling, with no atom moved.", "The crystal has an inversion, which with time reversal keeps every level twofold, so no band's spins are split.", "The remaining notes are on the crystal's structure and ground state.", "The gap of a halide in r²SCAN is typically 25 to 35% too narrow, by our tests."], "values": {"r²SCAN_gap_without_the_coupling_eV": 4.01, "r²SCAN_gap_with_the_coupling_eV": 4.0, "valence_top_at": "M", "conduction_bottom_at": "Γ", "valence_spin_splitting_meV": 0, "valence_spin_splitting_coefficient_α_eV_Å": 0, "conduction_spin_splitting_meV": 0, "conduction_spin_splitting_coefficient_α_eV_Å": 0}, "structure": {"cell": {"a": 4.429, "c": 8.852}, "sites": [["Cs", "1a", 0, 0, 0], ["K", "1b", 0, 0, 0.5], ["Cd", "2h", 0.5, 0.5, 0.2532], ["F", "1c", 0.5, 0.5, 0], ["F", "1d", 0.5, 0.5, 0.5], ["F", "4i", 0, 0.5, 0.2613]], "relaxed_in": "r²SCAN", "starting_structure": "a calculated one, made by putting other elements into a structure from the Materials Project or the Crystallography Open Database and relaxing it with the learned potential PET-OMat"}, "ground_state": {"method": "r²SCAN", "program": "dft", "energy_above_hull_meV_per_atom": 12, "magnetic_order": "none"}, "notes_on_the_results": {"notes": ["Without the coupling, the valence edge at M has three levels within 24 meV. With it, the second pair of levels there lies 22 meV lower than the first, and the third 24 meV lower. The closest fit to one threefold level has a split-off energy of 2.5 meV. That doesn't count as a value, since unrelated levels can fit so small an energy by chance.", "Without the coupling, the conduction edge isn't a threefold level that lies clear of the other bands, so it gets no split-off energy."]}, "run_times": {"this_property": ["r²SCAN+SOC single point with band energies (10 atoms, 75 k-points, with a search for the band edges over many further k-points): 7 s on 16 vCPUs (Intel Xeon)."]}}